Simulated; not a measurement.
{"formula": "LiAgZnF4", "space_group": "Imma", "property": "refractive index and optical absorption", "method": {"name": "r²SCAN by independent particles, moved to HSE06's gap, without excitons, local fields, phonons or spin–orbit coupling", "program": "dft", "known_error": "In our tests on 54 crystals with direct gaps over 1.2 eV, it missed the refractive index measured below the gap by 3% on average, while Abbe numbers were about a quarter too high, and absorption near the edge was often only half the measured."}, "notes": ["The onsets share the error of HSE06's gap. In our tests on 80 compounds of Cu or Ag, HSE06 missed the measured gap by 0.35 eV on average, and was usually too narrow.", "The remaining notes are on the crystal's structure and ground state.", "r²SCAN puts Cu's and Ag's filled d levels too high, so such a compound's gap is typically 1 to 2 eV too narrow, and can close."], "caution": "Some of these results are doubtful; see the notes after them.", "values": {"refractive_index_at_long_wavelengths": 1.55, "electronic_permittivity": 2.4, "refractive_index_at_589_nm": 1.56, "refractive_index_at_589_nm_by_polarisation": {"along a": 1.57, "along b": 1.56, "along c": 1.56}, "birefringence_at_long_wavelengths": 0.01, "birefringence_at_589_nm": 0.012, "abbe_number": 51, "onset_of_direct_absorption_at_1_per_μm_eV": 4.48, "onset_above_band_gap_eV": 0.69, "onset_of_direct_absorption_at_10_per_μm_eV": 7.03, "direct_absorption_at_589_nm_per_μm": 0, "efficiency_of_an_ideal_solar_cell_0.5_μm_thick_by_direct_absorption_percent": 0.0}, "structure": {"cell": {"a": 5.768, "b": 6.457, "c": 9.506}, "sites": [["Li", "4c", 0.25, 0.25, 0.25], ["Ag", "4e", 0, 0.25, 0.674], ["Zn", "4a", 0, 0, 0], ["F", "8h", 0, 0.0499, 0.2087], ["F", "8i", 0.2246, 0.25, 0.0045]], "relaxed_in": "r²SCAN", "starting_structure": "a calculated one from the Alexandria database"}, "ground_state": {"method": "r²SCAN", "program": "dft", "energy_above_hull_meV_per_atom": 63, "magnetic_order": "none"}, "notes_on_the_results": {"notes": ["Every transition is moved up by 1.49 eV, which makes the least direct gap 3.87 eV, as in HSE06. The band gap in HSE06 is 3.79 eV, and without phonons nothing is absorbed between the two.", "The transition across r²SCAN's least direct gap, at Γ, is weak: its Kane energy 2|p|²/m is 0.10 eV, as a mean over polarisations (0.08 along a, 0.00 along b and 0.20 along c). That is summed over the 2 transitions within about 0.03 eV of the lowest. No transition at that point up to 3.0 eV higher has a mean Kane energy of 1 eV.", "Direct absorption that is under 1 per μm, but can still matter in a thick piece, begins at the least direct gap of 3.87 eV.", "Some polarisation reaches 1 per μm at 4.13 eV, and at 4.67 eV all of them do, a spread of 0.54 eV. By axis, it is first reached at 4.67 eV along a, 4.13 eV along b and 4.64 eV along c.", "Up to 11 eV, the mean ε₂, smoothed by 0.1 eV, has a peak of 1.3 at 8.0 eV.", "Spin–orbit coupling, which is left out, narrows the band gap by 0.07 eV, and may move the onsets by as much."]}, "run_times": {"this_property": ["HSE06 single point with band energies (14 atoms, 48 k-points, bands at 4 k-points): 24 s on 16 vCPUs (Intel Xeon).", "r²SCAN single point with independent-particle optics (14 atoms, 5×5×5 k-mesh, 102 bands, k·p interpolation between the k-points): 67 s on 4 vCPUs (Intel Xeon).", "r²SCAN single point with independent-particle optics (14 atoms, 5×5×5 k-mesh, 1 k-point for the optics, 20 empty bands): 23 s on 4 vCPUs (Intel Xeon).", "Together these used 12 vCPU-minutes."]}}